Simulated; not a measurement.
{"molecule": "GeH2(NCMe)", "what": "The cross section and rate for the ionisation of (acetonitrile)dihydridogermanium by electrons, with its polarisability, in the gas", "formula": "C2H5GeN", "ligands": {"NCMe": "acetonitrile"}, "about": "Each species is calculated as one molecule in vacuum, in its lowest form found. Molecules are chosen to fill series, and some have never been made.", "series": ["The ions of MH2(NCMe), in the gas", "The ions of GeH2L (L neutral), in the gas"], "method": {"structure": "The lowest form found of the neutral, a singlet, from starts that the learned potential OrbMol-v2 proposed. It was relaxed in ωB97X-D3(BJ), in PySCF.", "cross_section": "The binary-encounter-Bethe (BEB) model of Kim and Rudd (Phys. Rev. A 50, 3954), a formula with no fitted constant, on the binding and kinetic energies of Hartree–Fock orbitals from PySCF 2.15.1. Those are in def2-TZVP. The level with the largest share (96%) of the orbital that ωB97X-D3(BJ)'s ion lacks is moved to ωB97M-V's vertical ionisation energy, as is any that lies above that, and the others keep Hartree–Fock's energies, which are often too deep. The rates depend strongly on those levels, so they're rougher than the peak. It's the total over all the ions that a collision gives, but leaves out excitation followed by autoionisation. Orbitals of like energies are listed together. Atoms beyond Ne have that basis uncontracted, and SBKJC core potentials, after Huo and Kim (Chem. Phys. Lett. 319, 576). Ionisation from those cores is left out.", "on_G₀W₀'s_levels": "The same sum, on ωB97X-D3(BJ)'s orbitals in that basis, with their binding energies from PySCF's G₀W₀ (density-fitted, by analytic continuation), and with no level moved. Each estimates a band of the photoelectron spectrum, without spin–orbit coupling, though beyond about 20 eV a real band often breaks up into satellites. Levels that DFT puts deeper than 40 eV only keep DFT's energies, and are marked so. A level's make-up is Löwdin's, in the free atoms' orbitals.", "dipole_and_polarisability": "ωB97M-V without its VV10 term, in PySCF, with all electrons in x2c-TZVPPall and diffuse functions. The polarisability is the electronic part alone, from the dipole in small static fields."}, "checks_against_measurements": ["On 13 measured peak cross sections of main-group molecules (etchants, CO2 and halides of Si, Ga, Ge and Sn), BEB on Hartree–Fock's levels is off by a mean of 1.54 Å² (20.6%), and it misses the limits that were set beforehand (20% in values, 50% in their differences, and 85% of those with the right sign). Its mean signed error is -9.8%, and its largest is 3.71 Å². Its differences between related molecules are 38% off, and 10 of the 11 that are clearly not zero have the right sign. On those 13, BEB on G₀W₀'s levels is off by 22.7%, and misses the limits too. On 7 more (alcohols, oxides of nitrogen and C2H2), which are too few to judge, the two are off by 12.5% and 20.6%, or 16.1% and 19.5% with a rough value for SiMe4.", "The rates, and the cross sections away from the peak, aren't checked.", "On 240 measured photoelectron bands up to 20 eV, of 50 small closed-shell molecules with no metal (matched in order), G₀W₀ is off by a mean of 0.24 eV (1.6%) and at most 1.0 eV, which passes the limit of 3% that was set beforehand. On 58 measured first bands of closed shells, many with heavy atoms, G₀W₀ is off by a mean of 0.15 eV (1.3%) and at most 0.5 eV, which passes the limit of 3% that was set beforehand. Radicals' aren't checked.", "On 16 measured polarisabilities (of hydrides, halides, three metallocenes and OsO4), ωB97M-V is off by a mean of 0.31 Å³ (3.6%), which passes the limit of 6% that was set beforehand, as do its trends. It had no case like this one, so this counts as unchecked."], "vertical_ionisation_energy_eV": {"ωB97M-V": 7.68, "PBE0-D3(BJ)": 7.64, "r²SCAN-D4": 7.65, "B2GP-PLYP-D3(BJ)": 7.67, "CCSD(T)": 7.79}, "Hartree–Fock_orbitals_[binding_eV,kinetic_eV,electrons]": [[7.6, 12.2, 2, "moved to the ionisation energy"], [10.5, 14.4, 2], [14.3, 37.5, 4], [15.1, 27.9, 2], [18.1, 27.0, 4], [19.1, 33.2, 2], [20.8, 38.0, 2], [29.3, 38.4, 2], [34.9, 60.8, 2], [308.2, 435.8, 4], [425.2, 602.0, 2]], "BEB_cross_section_Å²": {"8 eV": 0.132, "10 eV": 0.975, "12 eV": 1.95, "15 eV": 3.3, "20 eV": 5.55, "30 eV": 8.69, "50 eV": 10.8, "70 eV": 11.0, "100 eV": 10.3, "200 eV": 7.86, "500 eV": 4.48, "1000 eV": 2.69}, "its_peak": {"eV": 63, "Å²": 11.0}, "BEB_rate_coefficient_for_Maxwellian_electrons_m³_per_s": {"kT = 2 eV": {"value": 1e-15, "with_the_methods'_highest_and_lowest_ionisation_energies": [9.8e-16, 1.1e-15]}, "kT = 3 eV": {"value": 5.4e-15, "with_the_methods'_highest_and_lowest_ionisation_energies": [5.2e-15, 5.5e-15]}, "kT = 5 eV": {"value": 2.4e-14, "with_the_methods'_highest_and_lowest_ionisation_energies": [2.4e-14, 2.5e-14]}, "kT = 10 eV": {"value": 9.7e-14, "with_the_methods'_highest_and_lowest_ionisation_energies": [9.5e-14, 9.7e-14]}}, "on_G₀W₀'s_levels": {"G₀W₀_levels_[binding_eV,kinetic_eV,electrons,make-up]": [[7.7, 12.8, 2, "60% Ge 4p, 21% Ge 4s"], [10.2, 14.6, 2, "58% H 1s, 37% Ge 4p"], [13.8, 33.0, 2, "27% N 2p, 25% H 1s"], [13.8, 38.9, 4, "50% N 2p, 34% C 2p"], [17.1, 27.7, 4, "63% C 2p, 26% H 1s"], [17.4, 31.0, 2, "40% C 2p"], [18.6, 36.0, 2, "25% N 2p, 21% C 2p"], [26.0, 39.8, 2, "47% C 2s, 24% C 2p"], [30.0, 61.8, 2, "43% N 2s, 29% C 2s"], [282.0, 435.3, 4, "99% C 1s", "DFT's"], [393.8, 601.3, 2, "99% N 1s", "DFT's"]], "BEB_cross_section_Å²": {"8 eV": 0.111, "10 eV": 0.928, "12 eV": 1.98, "15 eV": 3.48, "20 eV": 6.0, "30 eV": 9.38, "50 eV": 11.6, "70 eV": 11.8, "100 eV": 11.1, "200 eV": 8.4, "500 eV": 4.78, "1000 eV": 2.86}, "its_peak": {"eV": 62, "Å²": 11.8}, "BEB_rate_coefficient_for_Maxwellian_electrons_m³_per_s": {"kT = 2 eV": 1e-15, "kT = 3 eV": 5.6e-15, "kT = 5 eV": 2.6e-14, "kT = 10 eV": 1e-13}, "agreement": "Its first level, at 7.72 eV, is 1% above ωB97M-V's vertical ionisation energy. Its peak is 7% above that on Hartree–Fock's levels, and its rate at kT = 3 eV is 3% above theirs."}, "in_ωB97M-V": {"dipole_moment_D": 7.07, "mean_polarisability_Å³": 11.2}, "atoms_in_ωB97X-D3(BJ)_Å": "Ge 0.000 0.000 0.000; H 0.189 0.709 1.407; H 1.214 0.788 -0.650; C -2.929 3.470 -1.323; C -1.972 2.462 -0.886; N -1.219 1.675 -0.541; H -3.697 3.004 -1.941; H -2.411 4.236 -1.903; H -3.394 3.931 -0.451", "run_times": ["ωB97X-D3(BJ) relaxations of a neutral species, with its vibrations, and its single points in four functionals and with spin–orbit coupling, and its ions at that structure, its Hartree–Fock orbitals and its dipole in small fields, in PySCF (9 atoms): 475 s on 4 vCPUs (AMD EPYC).", "ωB97X-D3(BJ) single points of a neutral and its cation, with the neutral's Hartree–Fock orbitals and G0W0 levels, in PySCF (9 atoms): 34 s on 4 vCPUs (Intel Xeon)."]}